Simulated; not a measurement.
{"formula": "Sc3Si", "space_group": "P4_2/n", "property": "Bader charges", "method": {"name": "r²SCAN, with Bader's analysis of the density", "program": "our DFT code", "known_error": "In our tests on over 100 crystals, our DFT code's and VASP's mean charges of an element differed by 0.01 e in the median, and by about 0.3 e at most, in perchlorates, where our DFT code's match a calculation with all the electrons."}, "notes": ["Sites are numbered by element in the order of the structure's list, and are given only where an element's atoms differ by 0.05 e or more.", "A Bader charge is not an oxidation state: in a salt it's usually smaller, and in an alloy it also counts how the atoms share the space.", "Our own script averages the atoms' charges, and gives any maximum of the density on a bond between two like atoms of a non-metal or metalloid to those atoms.", "Electrons between the atoms, as in an electride, count as an atom's unless the density has a maximum there."], "caution": "The crystal's structure or ground state is in some doubt; see the notes after the results.", "values": {"mean_charges_e": {"Sc": 0.89, "Si": -2.67}, "charges_of_unlike_sites_e": {"Sc1": 0.82, "Sc2": 1.06, "Sc3": 0.79}, "mean_basin_volumes_Å3": {"Sc": 17.4, "Si": 34.0}}, "structure": {"origin_choice": 2, "cell": {"a": 11.06, "c": 5.64}, "sites": [["Sc", "8g", 0.034, 0.5834, 0.2279], ["Sc", "8g", 0.1114, 0.2106, 0.0313], ["Sc", "8g", 0.1344, 0.6651, 0.7147], ["Si", "8g", 0.0484, 0.2006, 0.5341]], "relaxed_in": "r²SCAN", "starting_structure": "a calculated one from the Alexandria database"}, "ground_state": {"method": "r²SCAN", "program": "our DFT code", "energy_above_hull_meV_per_atom": 36, "magnetic_order": "ferromagnetic", "kind_of_order_is_decided_in_this_method": false}, "notes_on_the_results": {"notes": ["The remaining notes are on the crystal's structure and ground state.", "The magnetic order is undecided, since the lowest states are too close to rank with confidence. DFT often gives a metal weak moments that the real one lacks, so this one's may not be real."]}, "run_times": {"this_property": ["Our DFT code, r²SCAN single point with Bader charges (32 atoms, 192 k-points, spin-polarised): 2.8 min on 16 vCPUs (AMD EPYC)."]}}